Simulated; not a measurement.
{"formula": "Cu2In2SeS3", "space_group": "C2", "property": "Seebeck coefficient against doping and temperature", "of": {"carriers": "holes"}, "method": {"name": "Boltzmann equation at a constant relaxation time, on HSE06's bands with spin–orbit coupling, as our own script fitted them to its levels and r²SCAN's", "program": "The DFT code and BoltzTraP2 26.3.1", "known_error": "In our tests on 16 doped crystals with gaps under 1 eV in r²SCAN, it missed 66 measured coefficients by 20 μV/K in the median, and nine in ten by under 70."}, "notes": ["BoltzTraP2 interpolated the bands from 516 k-points that symmetry leaves distinct, and misses further points near the edges by about 1 meV.", "Each mass is that of one parabolic band with as many holes and the same conductivity or Seebeck coefficient.", "The values without an axis are for grains of all orientations side by side. In so low a symmetry the axes are the conductivity's principal ones, which are found anew at each doping and temperature.", "While one sign of carrier conducts, the coefficient depends on how the relaxation time changes with energy, and not on its length. The second set of values has scattering in proportion to the density of states, which in doped crystals missed measurements by more, nearly always falling short, and sometimes had the wrong sign.", "Doping only moves the Fermi level in the static crystal's bands, which is crude at 10²¹ per cm³. Phonon drag and polarons are left out, and whether the crystal can be so doped or so heated isn't calculated.", "The remaining notes are on the crystal's structure and ground state.", "r²SCAN puts Cu's and Ag's filled d levels too high, so such a compound's gap is typically 0.6 to 1.1 eV too narrow, and can close."], "caution": "Some of these results are doubtful; see the notes after them.", "values": {"net_doping_per_cm3": [1e+18, 1e+19, 1e+20, 1e+21], "seebeck_coefficient_microvolt_per_K": {"300 K": [577, 381, 198, 67], "600 K": [680, 482, 288, 120], "900 K": [717, 537, 341, 158]}, "seebeck_coefficient_with_scattering_by_density_of_states_microvolt_per_K": {"300 K": [491, 298, 134, 39], "600 K": [609, 412, 223, 75], "900 K": [87, 462, 277, 105]}, "seebeck_coefficient_by_axis_microvolt_per_K": {"best conducting": {"300 K": [563, 368, 189, 64], "600 K": [672, 474, 282, 116], "900 K": [713, 532, 336, 156]}, "second": {"300 K": [580, 384, 199, 66], "600 K": [680, 482, 288, 118], "900 K": [715, 536, 339, 156]}, "third": {"300 K": [594, 397, 208, 70], "600 K": [690, 492, 297, 124], "900 K": [723, 544, 347, 161]}}, "conductivity_over_relaxation_time_1e18_per_ohm_m_s": {"300 K": [0.036, 0.36, 3.5, 32], "600 K": [0.033, 0.33, 3.3, 31], "900 K": [0.032, 0.31, 3.1, 29]}, "conductivity_over_relaxation_time_by_axis_1e18_per_ohm_m_s": {"best conducting": {"300 K": [0.043, 0.42, 4.0, 33], "600 K": [0.037, 0.37, 3.6, 32], "900 K": [0.034, 0.33, 3.3, 30]}, "second": {"300 K": [0.036, 0.36, 3.5, 32], "600 K": [0.034, 0.34, 3.3, 31], "900 K": [0.032, 0.31, 3.1, 29]}, "third": {"300 K": [0.029, 0.29, 3.0, 30], "600 K": [0.03, 0.3, 3.0, 29], "900 K": [0.029, 0.29, 2.9, 28]}}, "undoped_seebeck_coefficient_microvolt_per_K": {"600 K": -607, "900 K": -383}, "undoped_seebeck_coefficient_with_scattering_by_density_of_states_microvolt_per_K": {"600 K": -889, "900 K": -579}, "undoped_seebeck_coefficient_by_axis_microvolt_per_K": {"best conducting": {"600 K": -618, "900 K": -393}, "second": {"600 K": -599, "900 K": -385}, "third": {"600 K": -602, "900 K": -370}}, "undoped_conductivity_over_relaxation_time_1e18_per_ohm_m_s": {"600 K": 0.00014, "900 K": 0.009}, "undoped_conductivity_over_relaxation_time_by_axis_1e18_per_ohm_m_s": {"best conducting": {"600 K": 0.00015, "900 K": 0.0093}, "second": {"600 K": 0.00014, "900 K": 0.0091}, "third": {"600 K": 0.00013, "900 K": 0.0085}}, "undoped_carriers_of_each_sign_per_cm3": {"600 K": 660000000000000.0, "900 K": 4.7e+16}, "fermi_level_below_the_valence_band_top_eV": {"300 K": [-0.1, -0.04, 0.03, 0.17], "600 K": [-0.27, -0.15, -0.02, 0.16], "900 K": [-0.46, -0.28, -0.1, 0.13]}, "conductivity_mass_in_electron_masses": {"300 K": [0.79, 0.79, 0.8, 0.88], "600 K": [0.84, 0.84, 0.85, 0.91], "900 K": [0.91, 0.91, 0.91, 0.98]}, "seebeck_mass_in_electron_masses": {"300 K": [1.9, 1.9, 2.0, 2.3], "600 K": [2.1, 2.1, 2.2, 2.2], "900 K": [2.2, 2.2, 2.2, 2.2]}, "highest_power_factor_over_relaxation_time_1e10_W_per_m_K2_s": {"300 K": 16, "600 K": 45, "900 K": 72}, "doping_at_that_power_factor_per_cm3": {"300 K": 3e+20, "600 K": 8e+20, "900 K": 1e+21}, "seebeck_coefficient_at_that_power_factor_microvolt_per_K": {"300 K": 120, "600 K": 136, "900 K": 158}, "gap_of_these_bands_eV": 1.09}, "structure": {"cell": {"a": 12.565, "b": 5.593, "c": 5.586, "beta": 116.28}, "sites": [["Cu", "4c", 0.1324, 0, 0.3984], ["In", "4c", 0.1263, 0.4805, 0.8717], ["Se", "2a", 0, 0.7727, 0], ["S", "2b", 0, 0.2086, 0.5], ["S", "4c", 0.25, 0.7368, 0.7243]], "relaxed_in": "r²SCAN", "starting_structure": "a calculated one from the Open Quantum Materials Database"}, "ground_state": {"method": "r²SCAN", "program": "dft", "energy_above_hull_meV_per_atom": 3, "magnetic_order": "none"}, "notes_on_the_results": {"notes": ["The bands are r²SCAN's, corrected by a fit to HSE06's own levels at 61 k-points. Near the edges the fit misses a point that is left out of it by about 8 meV, on average.", "The bands have a gap of 1.09 eV, against a gap of 0.28 eV in r²SCAN with spin–orbit coupling.", "Within 0.3 eV of their top, the valence bands have maxima at Γ (one valley, shared by 3 bands).", "The undoped crystal's own electrons and holes change the coefficient by 10 μV/K or more up to 10¹⁸ per cm³ at 900 K, and the second set's often at heavier doping and lower temperature too. Those values hang on the gap, and on giving electrons and holes the same relaxation time.", "The undoped values hang on the gap, and the coefficient above all on the assumption that electrons and holes have the same relaxation time. At 600 and 900 K they hold only for a perfect crystal, since a real one's defects can outnumber so few carriers. At 600 K the coefficient can be tens of μV/K off, since the sums count no state over 18 kT from the Fermi level. At 300 K the gap is too wide for the sums to give them.", "The highest power factor is sought among the dopings of 10¹⁷ to 10²¹ per cm³ that give the coefficient the carriers' own sign, and leave the Fermi level within 0.5 eV of the gap. At 900 K it is still rising at one of those limits."]}, "run_times": {"this_property": ["r²SCAN+SOC single point with band energies, 9 runs (8 atoms, 120 k-points): from 16 s (bands at 9 k-points) to 37 s (bands at 65 k-points) on 16 vCPUs (AMD EPYC), summing to 4.2 min.", "Gaussian-process model of a hybrid's correction to the bands, 4 runs: 2 to 3 s each on 4 vCPUs (AMD EPYC), summing to 11 s.", "HSE06+SOC single point with band energies, 3 runs (8 atoms, 24 k-points, light settings): from 97 s (bands at 16 k-points) to 3.1 min (bands at 20 k-points) on 16 vCPUs (AMD EPYC), summing to 6.9 min.", "BoltzTraP2, band interpolation and Boltzmann transport (8 atoms, 10 bands, 516 irreducible k-points): 25 s on 4 vCPUs (AMD EPYC).", "BoltzTraP2, band interpolation and search for valleys (8 atoms, 10 bands, 516 irreducible k-points): 22 s on 4 vCPUs (AMD EPYC).", "Together these used 3.0 vCPU-hours."]}}